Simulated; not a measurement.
{"formula": "Cr2SbS2", "space_group": "P2_1/m", "property": "relaxed structure and formation energy", "method": {"name": "r²SCAN", "program": "dft", "known_error": "On magnetic metals in our tests, it missed measured formation enthalpies by 0.08 eV per atom and volumes by 2% on average. Its competing phases and elements may have used any of our builds. Put on one zero, their energies agreed within 0.13 meV per atom in nine of ten, but about one magnetic run in fifty ended in another state."}, "notes": ["The values with spin–orbit coupling rest on a further run, with no atom moved and the spins started along c. All the others leave it out.", "The hull is built from a list of measured and predicted phases of these elements, in the same method. Most of those were relaxed by a learned potential and then loosely by DFT, which in a few left the potential's cell as it was.", "In our tests the cohesive energies of 22 transition metals missed by 0.4 eV per atom on average, and a compound carries its elements' errors in proportion.", "The states at the Fermi level are averaged over about 0.1 eV.", "A label such as Cr1 counts that element's sites, in the structure's order.", "Our list of phases has no other structure of this formula, so none was compared.", "r²SCAN can give a metal moments that are too large, or that the real one lacks, and can choose the wrong order.", "r²SCAN's large moments on Cr made several metals' volumes over 5% too large in our tests."], "structure": {"cell": {"a": 6.621, "b": 3.546, "c": 8.818, "beta": 106.58}, "sites": [["Cr", "2e", 0.1385, 0.25, 0.1402], ["Cr", "2e", 0.3287, 0.25, 0.5263], ["Sb", "2e", 0.9879, 0.25, 0.6446], ["S", "2e", 0.489, 0.25, 0.3228], ["S", "2e", 0.7804, 0.25, 0.0012]], "relaxed_in": "r²SCAN", "before_relaxation": {"source": "a guess, made by putting other elements into another crystal's structure, and relaxing or resizing it with learned potentials", "space_group": "P2_1/m", "cell": {"a": 6.276, "b": 3.401, "c": 9.205, "beta": 105.41}, "sites": [["Cr", "2e", 0.1514, 0.25, 0.1426], ["Cr", "2e", 0.3064, 0.25, 0.5233], ["Sb", "2e", 0.9891, 0.25, 0.6619], ["S", "2e", 0.4977, 0.25, 0.3282], ["S", "2e", 0.7831, 0.25, 0.0075]]}}, "values": {"formation_energy_eV_per_atom": -0.635, "energy_above_hull_meV_per_atom": 108, "cohesive_energy_eV_per_atom": 3.72, "band_gap_eV": 0.0, "states_at_fermi_level_per_eV_per_atom": 0.28, "unenhanced_sommerfeld_coefficient_mJ_per_K2_per_mol_of_atoms": 0.66, "density_g_per_cm3": 4.85, "volume_Å3_per_atom": 19.85, "magnetic_order": "antiferromagnetic", "kind_of_order_is_decided_in_this_method": true, "net_moment_μB_per_formula_unit": 0.0, "formation_energy_with_spin_orbit_eV_per_atom": -0.635, "band_gap_with_spin_orbit_eV": 0.0, "states_at_fermi_level_with_spin_orbit_per_eV_per_atom": 0.29, "dimensions_of_bonding": 3, "is_polar": false, "nearest_neighbours_Å": {"Cr–S": 2.32, "Cr–Sb": 2.74}, "neighbours": {"Cr1": "4 S (2 at 2.32, 1 at 2.34 and 1 at 2.42 Å) and 2 Sb at 2.89 Å [CrS₄, with angles of 92, 94, 100 and 171°]", "Cr2": "3 S (1 at 2.33 and 2 at 2.34 Å), 3 Sb (1 at 2.74 and 2 at 2.83 Å) and 2 Cr at 3.02 Å", "Sb": "5 Cr (1 at 2.74, 2 at 2.83 and 2 at 2.89 Å) and 2 Sb at 3.15 Å", "S1": "4 Cr (1 at 2.33, 2 at 2.34 and 1 at 2.42 Å)", "S2": "3 Cr (2 at 2.32 and 1 at 2.34 Å)"}, "lowest_mixture_of_other_formulas": [{"formula": "Cr3S4", "space_group": "C2/m", "share_of_atoms": 0.7, "formation_energy_eV_per_atom": -1.019, "structure_is_from": "the Materials Project"}, {"formula": "CrSb", "space_group": "P6_3/mmc", "share_of_atoms": 0.2, "formation_energy_eV_per_atom": -0.147, "structure_is_from": "the Materials Project"}, {"formula": "Sb", "share_of_atoms": 0.1}], "energy_above_that_mixture_meV_per_atom": 108}, "notes_on_the_results": {"notes": ["DFT reaches this structure both by itself and after a learned potential has taken the relaxation's first steps. No distortion of lower symmetry was looked for, except any that an order of spins or orbitals brings, so the crystal may be unstable against one.", "Through its 4 S, Cr1 shares edges with 2 Cr, and corners with 5 Cr (Cr–S–Cr 87 to 128°). Through its 3 S, Cr2 shares edges with 2 Cr, and corners with 5 Cr (Cr–S–Cr 87 to 128°). That count leaves out Sb.", "The formation energy is relative to antiferromagnetic bcc Cr, rhombohedral Sb and orthorhombic S₈.", "Its electrons could fill whole bands, but these overlap the next by at least 1.86 eV."]}, "run_times": {"relaxation_and_ground_state": ["The learned potential PET-OMat, first guess at the structure, which DFT may not use (10 atoms): 8 s on 4 vCPUs (AMD EPYC).", "r²SCAN single point, 4 runs (10 atoms): from 11 s (168 k-points, light settings) to 16 s (48 k-points, spin-polarised) on 4 vCPUs (AMD EPYC), summing to 51 s.", "r²SCAN single point, 95 runs (spin-polarised): from 7 s (10 atoms, 168 k-points, light settings) to 42 s (20 atoms, 210 k-points) on 16 vCPUs (AMD EPYC), summing to 20 min.", "r²SCAN relaxation, 20 runs (spin-polarised): from 9 s (10 atoms, 72 k-points, 2 steps) to 46 s (20 atoms, 108 k-points, 9 steps) on 16 vCPUs (AMD EPYC), summing to 9.4 min.", "r²SCAN single point with band energies (10 atoms, 432 k-points, bands at 317 k-points, spin-polarised): 51 s on 16 vCPUs (AMD EPYC).", "r²SCAN single point with density of states (10 atoms, 96 k-points, 768-point k-mesh for the density of states, spin-polarised): 23 s on 16 vCPUs (AMD EPYC).", "r²SCAN+SOC single point with density of states (10 atoms, 96 k-points, 768-point k-mesh for the density of states): 90 s on 16 vCPUs (AMD EPYC).", "Together these used 8.7 vCPU-hours."]}}